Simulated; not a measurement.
{"material": "amorphous SiO₂/largely crystalline HfO₂ with an oxide layer of 50% Nb and 50% Sn", "family": "dipole layers between amorphous silica and largely crystalline hafnia", "design": {"dopant": "Sn", "codopant": "Nb", "share": 50}, "added_cations_1e14_per_cm2": {"Nb": 3.63, "Sn": 3.63}, "method": "Learned potentials made this structure. NEP89 quenched the two films, and PET-MAD relaxed them, and then, with every mass set to 25 u, melted the middle of the stack at 5000 K, held it at 3200 K for 4.5 ps, cooled it to 1400 K in 9 ps and then to 100 K, and relaxed it. r²SCAN at 500 eV (PAW, Γ point, dipole correction) then relaxed it for up to 12 steps, towards 0.12 eV/Å. Atoms tagged 0 stayed where the potentials put them, and those tagged 2 moved as one body. The undoped stacks' and crystalline oxides' values were calculated beforehand in the DFT code, with the same PAW files. A threshold shift is the vacuum step of a blank, which is the same stack with a layer of HfO₂, less this stack's.", "check_against_measurements": "This method missed its check: for six elements, differences between mean shifts were 0.32 V off, where 0.25 was allowed and predicting no change gives 0.44. That supports a large change's direction, and not its size. The other quantities are unchecked. No measured shift was compared for Nb. No measured shift was compared for Sn.", "limits": "There is no silicon channel, gate metal or fixed charge, and the layer was put at the interface by hand. The potentials have no explicit long-range electrostatics. PET-MAD's energies favour large dipoles more than r²SCAN's do, so it probably exaggerates differences between layers. The slab's free faces can set its gap. The melt's height is fixed by an assumed volume for each oxide, which the added thickness mostly repeats.", "note": "This is one small glass. Its step scatters from glass to glass by 0.6 to 1.2 V, depending on the layer, so only the mean of many is a prediction. A state's shares are as the DFT code divides it among the atoms, and another division would give other shares.", "zero_of_the_shifts": "The blank only adds HfO₂ to HfO₂, which should shift nothing, yet its vacuum step lies 0.26 ± 0.05 V from that of the stack with no layer, for an unknown cause. So the zero of these shifts is unsure by about that much, and those from the blank were mostly more negative than the measured ones. This layer's mean shift is negative from the blank and positive from the stack with no layer, so the calculation doesn't show which way it moves a threshold.", "threshold_shift_of_all_cells_V": {"mean": -0.095, "standard_error": 0.073, "cells": 119, "mean_from_the_stack_with_no_layer": 0.182}, "r2SCAN": {"vacuum_step_hafnia_less_silica_eV": 0.369, "slab_gap_eV": 1.798, "highest_filled_state_shares": {"O": 0.96, "Si": 0.0, "Hf": 0.04, "Nb": 0.0, "Sn": 0.0}, "lowest_empty_state_shares": {"O": 0.55, "Si": 0.06, "Hf": 0.02, "Nb": 0.02, "Sn": 0.34}, "threshold_shift_V": -1.471, "largest_force_left_eV_per_angstrom": 1.697, "dopants": {"Nb": {"effective_coordination_number": 5.1, "oxygen_bond_angstrom": 1.952, "share_of_its_oxygens_on_Si": 0.0, "share_of_its_oxygens_on_Hf": 0.85}, "Sn": {"effective_coordination_number": 4.83, "oxygen_bond_angstrom": 2.012, "share_of_its_oxygens_on_Si": 0.44, "share_of_its_oxygens_on_Hf": 0.44}}, "Si_O_Si_bridges": 44, "oxygens_on_one_Si": 8, "O_O_bonds": 0}, "structure_from_the_learned_potentials": {"cell_angstrom": [10.5, 10.5, 29.0], "elements": "O Si O Si O O Si Si O Si O Si O O O O Si O O O O Si Si O O O Si O O O O O Si O O O O Si O O O O Si O O Si Si Si O O O Si O O Si O O O O O O Si Si O O O O O Si Si Si Si O O O O O Hf O Hf O Hf O O O O Hf O O O Hf O O O Hf Hf O O O O O Hf O O O Hf O O O O O Hf Hf Hf Hf Hf Hf O O Hf O O O O Hf Hf O Hf O O Hf O Hf O O O O Hf Hf Hf O O O O O O O Nb O Sn O Nb O O O O O Sn O O O O Sn O Sn O Nb O Nb O", "tags": "11000111100000111010100001100110101010001001010000001100100111111111110012121112111122121221121111122122122212211212212221221212222211112212121111111111111111111111111111", "positions_angstrom": [[5.304, 10.439, 20.172], [7.033, 1.965, 11.077], [5.775, 4.204, 5.464], [0.482, 7.724, 6.108], [7.397, 4.171, 7.474], [2.755, 3.547, 9.833], [5.589, 10.051, 10.894], [4.157, 6.661, 11.504], [9.292, 4.36, 11.797], [7.151, 4.893, 6.027], [1.87, 5.605, 8.343], [2.647, 4.184, 8.353], [4.549, 8.046, 6.365], [10.038, 4.964, 7.339], [7.085, 2.492, 9.571], [5.61, 7.127, 10.912], [6.509, 6.512, 9.696], [0.224, 9.252, 5.563], [7.713, 7.555, 9.429], [6.677, 8.81, 7.478], [5.177, 9.655, 12.432], [1.114, 0.074, 6.016], [10.056, 5.0, 5.708], [2.691, 8.866, 8.269], [0.391, 0.531, 7.384], [0.239, 0.264, 12.168], [2.916, 3.891, 11.418], [0.072, 7.45, 7.683], [1.223, 1.496, 5.235], [10.399, 6.517, 9.945], [9.422, 9.098, 10.763], [8.544, 4.627, 5.203], [3.087, 8.89, 9.805], [0.797, 4.043, 5.227], [3.428, 2.595, 12.26], [3.434, 2.932, 5.519], [6.959, 9.955, 10.041], [5.918, 7.465, 6.996], [4.088, 4.281, 7.618], [10.306, 6.548, 5.225], [1.579, 4.547, 12.013], [8.363, 1.619, 7.569], [0.286, 5.98, 8.364], [7.177, 5.166, 10.315], [2.669, 10.062, 6.069], [8.192, 6.763, 13.571], [9.507, 0.617, 8.191], [7.537, 9.067, 8.824], [5.611, 6.534, 8.289], [2.092, 7.518, 6.056], [8.942, 9.605, 8.296], [4.738, 3.371, 6.422], [8.216, 1.005, 11.681], [9.847, 1.032, 9.729], [7.131, 2.637, 7.959], [1.788, 3.089, 7.481], [9.149, 7.032, 12.288], [5.706, 2.26, 7.192], [6.842, 6.506, 6.06], [7.27, 8.059, 13.918], [5.574, 1.188, 11.199], [9.533, 0.201, 11.086], [7.709, 4.647, 11.782], [3.109, 7.443, 10.528], [6.949, 3.205, 12.112], [4.068, 5.061, 11.41], [4.552, 9.565, 9.799], [2.191, 9.94, 10.652], [1.458, 9.688, 12.083], [10.102, 7.632, 11.14], [1.808, 2.898, 5.843], [3.081, 8.616, 6.703], [0.133, 3.079, 19.4], [1.844, 9.136, 23.793], [1.792, 2.66, 17.155], [5.344, 9.134, 23.788], [6.554, 4.529, 18.296], [7.92, 3.105, 17.631], [9.535, 1.671, 17.28], [3.594, 2.737, 23.355], [7.365, 1.708, 19.015], [2.47, 9.796, 15.494], [4.656, 2.829, 16.966], [8.752, 5.281, 20.166], [3.597, 4.206, 21.964], [7.096, 4.205, 21.973], [0.027, 5.01, 19.251], [1.852, 6.693, 23.737], [8.874, 10.041, 20.126], [0.093, 4.209, 21.976], [7.093, 2.732, 23.359], [5.489, 10.312, 17.852], [7.483, 6.809, 17.473], [8.843, 6.692, 23.744], [3.573, 9.868, 19.153], [0.797, 1.553, 18.419], [7.827, 9.761, 17.547], [0.136, 10.026, 18.081], [4.791, 9.487, 15.355], [1.847, 3.885, 23.784], [7.098, 1.48, 21.773], [3.43, 6.577, 19.573], [3.602, 6.734, 21.778], [0.086, 1.483, 21.778], [0.697, 0.011, 15.559], [5.346, 5.323, 22.261], [0.091, 9.455, 21.979], [7.097, 6.733, 21.782], [8.552, 0.589, 14.794], [3.592, 9.454, 21.972], [8.842, 3.884, 23.792], [5.314, 4.704, 16.663], [9.347, 6.591, 16.77], [3.595, 7.985, 23.365], [0.17, 8.874, 19.677], [0.094, 7.988, 23.372], [8.844, 5.324, 22.268], [1.846, 0.308, 19.878], [5.345, 1.44, 23.725], [7.094, 7.985, 23.369], [3.593, 1.479, 21.773], [2.193, 8.277, 19.674], [7.096, 9.452, 21.974], [5.345, 6.69, 23.738], [7.105, 6.274, 19.541], [0.092, 2.736, 23.363], [5.407, 6.845, 15.887], [5.345, 0.068, 22.256], [0.096, 6.735, 21.787], [8.842, 9.136, 23.797], [1.842, 0.072, 22.261], [5.341, 3.882, 23.785], [5.058, 1.055, 16.332], [1.853, 5.433, 20.056], [7.024, 1.596, 16.434], [3.036, 0.03, 17.288], [1.842, 1.444, 23.729], [8.842, 0.072, 22.262], [6.073, 8.342, 17.355], [1.847, 5.325, 22.262], [9.266, 4.646, 17.581], [8.84, 1.441, 23.736], [4.318, 8.073, 18.378], [3.557, 5.648, 17.644], [0.911, 5.997, 17.356], [5.78, 1.531, 14.16], [9.017, 6.183, 14.816], [9.434, 10.301, 16.367], [7.179, 5.605, 12.984], [5.333, 7.969, 14.178], [3.381, 1.248, 14.954], [7.566, 2.206, 14.635], [3.583, 4.565, 15.34], [9.882, 7.29, 18.836], [2.39, 7.754, 15.593], [2.56, 10.0, 13.268], [8.993, 3.249, 14.217], [0.125, 4.018, 13.259], [9.586, 8.473, 16.089], [4.019, 7.102, 13.054], [0.921, 8.152, 12.008], [6.981, 3.873, 15.775], [4.174, 0.97, 13.046], [6.714, 8.259, 19.315], [2.26, 2.992, 15.313], [1.126, 4.918, 14.935], [2.302, 5.973, 16.131], [5.243, 5.811, 20.105], [7.137, 10.425, 19.352], [1.091, 2.417, 13.885]]}, "structure_after_r2SCAN": {"cell_angstrom": [10.5, 10.5, 29.0], "elements": "O Si O Si O O Si Si O Si O Si O O O O Si O O O O Si Si O O O Si O O O O O Si O O O O Si O O O O Si O O Si Si Si O O O Si O O Si O O O O O O Si Si O O O O O Si Si Si Si O O O O O Hf O Hf O Hf O O O O Hf O O O Hf O O O Hf Hf O O O O O Hf O O O Hf O O O O O Hf Hf Hf Hf Hf Hf O O Hf O O O O Hf Hf O Hf O O Hf O Hf O O O O Hf Hf Hf O O O O O O O Nb O Sn O Nb O O O O O Sn O O O O Sn O Sn O Nb O Nb O", "tags": "11000111100000111010100001100110101010001001010000001100100111111111110012121112111122121221121111122122122212211212212221221212222211112212121111111111111111111111111111", "positions_angstrom": [[4.795, 10.794, 20.002], [7.019, 1.978, 11.068], [5.775, 4.204, 5.464], [0.482, 7.724, 6.108], [7.397, 4.171, 7.474], [2.743, 3.54, 9.803], [5.541, 10.119, 10.883], [4.088, 6.658, 11.475], [9.272, 4.395, 11.755], [7.151, 4.893, 6.027], [1.87, 5.605, 8.343], [2.647, 4.184, 8.353], [4.549, 8.046, 6.365], [10.038, 4.964, 7.339], [7.091, 2.522, 9.568], [5.549, 7.105, 10.883], [6.485, 6.516, 9.692], [0.224, 9.252, 5.563], [7.697, 7.559, 9.442], [6.677, 8.81, 7.478], [5.037, 9.768, 12.417], [1.114, 0.074, 6.016], [10.056, 5.0, 5.708], [2.691, 8.866, 8.269], [0.391, 0.531, 7.384], [0.203, 0.309, 12.153], [2.815, 3.91, 11.381], [0.072, 7.45, 7.683], [1.223, 1.496, 5.235], [10.376, 6.525, 9.925], [9.415, 9.132, 10.721], [8.544, 4.627, 5.203], [3.05, 8.885, 9.804], [0.797, 4.043, 5.227], [3.252, 2.557, 12.131], [3.434, 2.932, 5.519], [6.905, 9.938, 10.03], [5.918, 7.465, 6.996], [4.088, 4.281, 7.618], [10.306, 6.548, 5.225], [1.456, 4.549, 11.9], [8.363, 1.619, 7.569], [0.286, 5.98, 8.364], [7.149, 5.142, 10.23], [2.669, 10.062, 6.069], [7.938, 6.91, 13.387], [9.507, 0.617, 8.191], [7.537, 9.067, 8.824], [5.611, 6.534, 8.289], [2.092, 7.518, 6.056], [8.942, 9.605, 8.296], [4.738, 3.371, 6.422], [8.188, 1.004, 11.621], [9.86, 1.056, 9.71], [7.131, 2.637, 7.959], [1.788, 3.089, 7.481], [9.034, 7.06, 12.187], [5.706, 2.26, 7.192], [6.842, 6.506, 6.06], [7.011, 8.221, 13.502], [5.557, 1.242, 11.16], [9.513, 0.23, 11.063], [7.702, 4.688, 11.704], [3.056, 7.416, 10.463], [6.966, 3.224, 12.125], [3.988, 5.059, 11.431], [4.491, 9.6, 9.823], [2.095, 9.91, 10.605], [1.384, 9.692, 12.047], [10.055, 7.649, 11.106], [1.808, 2.898, 5.843], [3.081, 8.616, 6.703], [-1.036, 3.441, 19.087], [1.34, 9.505, 23.58], [1.317, 2.983, 17.383], [4.84, 9.503, 23.576], [6.136, 4.78, 18.033], [7.75, 3.426, 17.757], [9.143, 1.981, 17.059], [3.091, 3.106, 23.142], [6.975, 2.01, 18.949], [1.984, 10.137, 15.425], [4.088, 3.084, 16.569], [8.232, 5.694, 19.965], [3.093, 4.575, 21.751], [6.592, 4.574, 21.76], [-0.491, 5.443, 19.067], [1.349, 7.062, 23.524], [8.423, 10.386, 19.934], [-0.41, 4.578, 21.763], [6.589, 3.101, 23.146], [5.027, 10.676, 17.754], [7.025, 7.19, 17.35], [8.339, 7.061, 23.531], [3.076, 10.143, 19.026], [0.127, 1.894, 18.482], [7.319, 10.15, 17.325], [-0.367, 10.376, 17.906], [4.881, 9.749, 15.337], [1.344, 4.254, 23.572], [6.594, 1.849, 21.56], [2.947, 6.851, 19.316], [3.098, 7.104, 21.566], [-0.418, 1.852, 21.565], [0.231, 0.292, 15.325], [4.843, 5.693, 22.048], [-0.412, 9.824, 21.766], [6.593, 7.102, 21.569], [8.057, 1.044, 14.706], [3.088, 9.824, 21.759], [8.338, 4.253, 23.58], [4.972, 5.107, 16.432], [8.924, 7.02, 16.638], [3.091, 8.355, 23.153], [-0.275, 9.235, 19.534], [-0.41, 8.357, 23.16], [8.34, 5.694, 22.056], [1.262, 0.551, 19.785], [4.841, 1.81, 23.512], [6.59, 8.354, 23.156], [3.089, 1.849, 21.56], [1.714, 8.556, 19.444], [6.592, 9.821, 21.762], [4.841, 7.06, 23.526], [6.596, 6.679, 19.385], [-0.412, 3.106, 23.15], [5.075, 7.12, 15.698], [4.841, 0.437, 22.043], [-0.408, 7.104, 21.574], [8.338, 9.505, 23.584], [1.338, 0.441, 22.049], [4.837, 4.252, 23.573], [4.985, 1.308, 16.132], [1.364, 5.68, 19.846], [6.706, 2.243, 16.379], [2.481, 0.227, 17.228], [1.338, 1.814, 23.517], [8.338, 0.441, 22.05], [5.642, 8.706, 17.154], [1.343, 5.694, 22.05], [8.833, 5.125, 17.358], [8.336, 1.811, 23.523], [3.918, 8.399, 18.242], [3.166, 5.932, 17.457], [0.516, 6.376, 17.203], [5.544, 1.78, 14.049], [8.594, 6.46, 14.753], [8.958, 10.661, 16.157], [7.047, 5.658, 12.812], [5.134, 8.257, 14.019], [3.181, 1.303, 14.91], [7.257, 2.81, 14.488], [3.152, 4.96, 15.17], [9.463, 7.625, 18.691], [2.107, 8.148, 15.447], [2.467, 10.072, 13.216], [8.869, 3.584, 14.219], [0.083, 4.255, 13.318], [9.049, 8.845, 15.833], [3.889, 7.195, 12.973], [0.846, 8.157, 12.019], [6.49, 4.357, 15.324], [3.998, 1.05, 13.026], [6.29, 8.664, 19.188], [2.344, 3.134, 15.706], [0.696, 5.706, 14.586], [1.864, 6.352, 15.895], [4.758, 6.124, 19.883], [6.636, 10.717, 19.23], [1.098, 2.836, 14.246]]}, "run_times": ["melt and quench of 2 cells with the learned potential PET-MAD, 64 runs (170 atoms): 2,131 to 8,545 s each on 4 vCPUs (AMD EPYC, Intel Xeon).", "r²SCAN relaxation, 128 runs (170 atoms): 104 to 881 s each on 16 vCPUs (AMD EPYC, Intel Xeon).", "HSE06 single point, 3 runs (170 atoms): 659 to 1,040 s each on 16 vCPUs (AMD EPYC, Intel Xeon)."]}